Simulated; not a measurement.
{"formula": "ThS2", "space_group": "Pnma", "property": "effective masses", "method": {"name": "r²SCAN without spin–orbit coupling or phonons, as the bare bands' conductivity masses, averaged over each edge's carriers at 300 K", "program": "The DFT code and BoltzTraP2 26.3.1", "known_error": "We have no test on the bands of thorium, whose masses depend strongly on the functional."}, "notes": ["A carrier's mass is the harmonic mean over directions.", "The distance to the next band is the least at one k-point, among the states within 0.1 eV of the edge.", "In reality an actinide's 5f bands are much changed by spin–orbit coupling and by correlation, which are left out, so the figures for any edge that is made of them are only a rough guide.", "The remaining notes are on the crystal's structure and ground state.", "A real form can lie above another if it is made at high pressure or temperature. DFT can also misrank two forms, as r²SCAN puts rutile above anatase, and hcp Co above bcc.", "The gap in r²SCAN is typically 20 to 30% too narrow, by our tests."], "structure": {"cell": {"a": 7.287, "b": 4.31, "c": 8.648}, "sites": [["Th", "4c", 0.2499, 0.25, 0.1163], ["S", "4c", 0.3605, 0.25, 0.4287], ["S", "4c", 0.4729, 0.25, 0.8354]], "relaxed_in": "r²SCAN", "starting_structure": "a measured one from the Crystallography Open Database"}, "values": {"electron_mass_mₑ": 0.8, "electron_masses_by_direction_mₑ": {"along c": 0.67, "along a": 0.71, "along b": 1.2}, "electron_density_of_states_mass_mₑ": 0.83, "effective_density_of_conduction_states_at_300_K_per_cm3": 1.9e+19, "conduction_bottom_at": "Γ", "distance_to_the_next_conduction_band_eV": 0.62, "hole_mass_mₑ": 0.69, "hole_masses_by_direction_mₑ": {"along c": 0.48, "along b": 0.71, "along a": 1.2}, "hole_density_of_states_mass_mₑ": 0.73, "effective_density_of_valence_states_at_300_K_per_cm3": 1.6e+19, "valence_top_at": "Γ", "distance_to_the_next_valence_band_eV": 0.05}, "ground_state": {"method": "r²SCAN", "program": "dft", "energy_above_hull_meV_per_atom": 13, "magnetic_order": "none"}, "notes_on_the_results": {"notes": ["The remaining notes are on the crystal's structure and ground state.", "The crystal lies 13 meV per atom above another structure of this formula, one from Alexandria in space group Fm-3m."]}, "run_times": {"this_property": ["r²SCAN single point with band energies (12 atoms, 32 k-points, bands at 45 k-points): 17 s on 4 vCPUs (AMD EPYC).", "r²SCAN single point with band energies, 5 runs (12 atoms, 32 k-points): from 10 s (bands at 166 k-points) to 16 s (bands at 320 k-points) on 16 vCPUs (AMD EPYC), summing to 62 s.", "BoltzTraP2, band interpolation and Boltzmann transport (12 atoms, 5 bands, 659 irreducible k-points): 27 s on 4 vCPUs (AMD EPYC).", "Together these used 19 vCPU-minutes."]}}